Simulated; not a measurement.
{"series": "Ru*, on the clean faces of conductors", "what_changes": "the face", "about": "These values are gathered from the members' own records, and the series may have further members that aren't given here. A pair of members is compared in the methods that have both. The methods disagree on it if two put it in opposite orders, each by more than any stated margin, and it's otherwise too close to tell if one is within that margin. Signs are counted likewise. A percentage is null where the mean size is within the margin. Agreement between methods doesn't show that they're right.", "quantities": [{"quantity": "the energy of Ru(solid) → Ru*, in eV", "methods_and_checks": ["Plane-wave PAW DFT. rev-vdW-DF2 made the structures and vibrations, from starts that learned potentials proposed, and r²SCAN+rVV10, optB88-vdW and RPBE are single points on those structures. optB88-vdW is close kin to rev-vdW-DF2, so their agreement shows little, and RPBE has no dispersion, so it binds large fragments too weakly. A star marks what is adsorbed. Each fragment is alone in its cell on a clean face, where a film that grows is crowded and rough. Energies are electronic, with no zero-point energy unless they say so. Against 9 binding energies of H, O and small molecules on Ru, Rh and Ir, derived from measurements, the mean absolute error was 0.33 eV (29% of the mean size) in rev-vdW-DF2, 0.49 (43%) in r²SCAN+rVV10, 0.33 (29%) in optB88-vdW and 0.29 (25%) in RPBE. In rev-vdW-DF2, all of them were too strong. RPBE's error is mostly that of NH₃ and two alkanes, which it binds too weakly or not at all. In rev-vdW-DF2, 7 differences between them of over 0.2 eV (0.61 on average) were 25% off, and 100% had the right sign. So rev-vdW-DF2 missed our pass mark (0.2 eV and 25%, with differences under 50% off and 85% right in sign). Trends between faces are barely tested. No measured case had a halogen, a precursor or a large ligand, or was on Mo or a compound."], "members": [{"member": "CsCl-type RuSi(110)", "rev-vdW-DF2": 1.86, "r²SCAN+rVV10": 1.65, "optB88-vdW": 1.77, "RPBE": 1.63}, {"member": "Ru(0001)", "rev-vdW-DF2": 1.34, "r²SCAN+rVV10": 1.37, "optB88-vdW": 1.26, "RPBE": 1.24}, {"member": "Ru(10-11)", "rev-vdW-DF2": 0.82, "r²SCAN+rVV10": 0.86, "optB88-vdW": 0.75, "RPBE": 0.7}, {"member": "Ru(10-15)", "rev-vdW-DF2": 0.42, "r²SCAN+rVV10": 0.42, "optB88-vdW": 0.39, "RPBE": 0.36}, {"member": "RuAl(100)", "rev-vdW-DF2": 1.54, "r²SCAN+rVV10": 1.83, "optB88-vdW": 1.37, "RPBE": 1.11}, {"member": "RuAl(110)", "rev-vdW-DF2": 1.53, "r²SCAN+rVV10": 1.58, "optB88-vdW": 1.46, "RPBE": 1.42}], "agreement": {"margin": 0.05, "all methods but RPBE": {"on_each_member's_sign": {"agree": 6, "disagree": 0}, "on_each_pair's_order": {"agree": 13, "disagree": 2}}, "all methods": {"on_each_member's_sign": {"agree": 6, "disagree": 0}, "on_each_pair's_order": {"agree": 12, "disagree": 3}}, "r²SCAN+rVV10 against rev-vdW-DF2": {"on_each_member's_sign": {"agree": 6, "disagree": 0}, "on_each_pair's_order": {"agree": 13, "disagree": 1, "too_close_to_tell": 1}, "mean_difference": 0.0333, "mean_absolute_difference_as_percent_of_the_mean_size": 8.3, "mean_absolute_difference_in_changes_between_members_as_percent_of_their_mean_size": 27.9}, "optB88-vdW against rev-vdW-DF2": {"on_each_member's_sign": {"agree": 6, "disagree": 0}, "on_each_pair's_order": {"agree": 14, "disagree": 0, "too_close_to_tell": 1}, "mean_difference": -0.085, "mean_absolute_difference_as_percent_of_the_mean_size": 6.8, "mean_absolute_difference_in_changes_between_members_as_percent_of_their_mean_size": 8.1}, "RPBE against rev-vdW-DF2": {"on_each_member's_sign": {"agree": 6, "disagree": 0}, "on_each_pair's_order": {"agree": 13, "disagree": 1, "too_close_to_tell": 1}, "mean_difference": -0.175, "mean_absolute_difference_as_percent_of_the_mean_size": 14.0, "mean_absolute_difference_in_changes_between_members_as_percent_of_their_mean_size": 23.6}}}]}